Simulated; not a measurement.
{"formula": "V5Ru6Ge", "space_group": "P2/m", "property": "altermagnetism and spin splitting", "method": {"name": "r²SCAN", "program": "dft", "known_error": "Its classing of a given order agreed with a second analysis for all 137 antiferromagnets in our tests, so it is as sure as the calculated order and structure."}, "notes": ["The remaining notes are on the crystal's structure and ground state.", "r²SCAN can give a metal moments that are too large, or that the real one lacks, and can choose the wrong order."], "structure": {"cell": {"a": 4.261, "b": 5.876, "c": 6.68, "beta": 105.69}, "sites": [["V", "1a", 0, 0, 0], ["V", "2m", 0.3554, 0, 0.6525], ["V", "2n", 0.357, 0.5, 0.6537], ["Ru", "2j", 0.5, 0.2474, 0], ["Ru", "4o", 0.1339, 0.2489, 0.3214], ["Ge", "1b", 0, 0.5, 0]], "relaxed_in": "r²SCAN", "starting_structure": "a calculated one from the Alexandria database"}, "values": {"is_altermagnet": false, "largest_spin_moment_within_a_sphere_μB": 0.84}, "ground_state": {"method": "r²SCAN", "program": "dft", "energy_above_hull_meV_per_atom": 2, "magnetic_order": "antiferromagnetic"}, "notes_on_the_results": {"notes": ["In the calculated order, spins are parallel out to 2.94 Å, and opposed in all of the V2–V2 pairs at 3.16 Å and in all of the V3–V3 pairs at 3.18 Å. An element's sites are numbered as they come in the structure. The real crystal's pattern can be another.", "It isn't an altermagnet, since a translation takes one spin's atoms to the other's, which makes the two spins' bands the same at every k-point. None of the orders that were searched is one."]}}